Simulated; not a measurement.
{"formula": "LaMgZn5", "space_group": "Pnma", "property": "electric field gradients and quadrupole couplings", "method": {"name": "r²SCAN", "program": "dft", "known_error": "In our tests on 74 crystals, 83 quadrupole couplings of various elements lay typically 10% from the measured ones, and within 25% four times in five, though small ones can be far off."}, "notes": ["The gradients are for atoms at rest. Vzz is the tensor's principal value of largest size. A coupling is the size of eQVzz/h, for the isotope's tabulated quadrupole moment Q (Stone, IAEA, INDC(NDS)-0833, 2021). A site's number counts its element's sites in the structure's order.", "At Mg, Zn1, Zn2, Zn3 and Zn4, a coarser mesh of k-points may change the gradient by up to a quarter, or by 0.04 × 10²¹ V/m² where it is small."], "caution": "Some of these results are doubtful; see the notes after them.", "structure": {"cell": {"a": 8.863, "b": 5.212, "c": 11.001}, "sites": [["La", "4c", 0.2349, 0.25, 0.0584], ["Mg", "4c", 0.3603, 0.25, 0.3593], ["Zn", "4c", 0.0774, 0.25, 0.5219], ["Zn", "4c", 0.1972, 0.25, 0.7436], ["Zn", "4c", 0.4565, 0.25, 0.6081], ["Zn", "8d", 0.0685, 0.0092, 0.3138]], "relaxed_in": "r²SCAN", "starting_structure": "a guess, made by putting other elements into another crystal's structure, and relaxing or resizing it with learned potentials"}, "values": {"sites": {"La": {"Vzz_1e21_V_per_m2": -2.25, "asymmetry": 0.48, "Vzz_axis": "at 87° to its shortest bond (to Zn)", "isotope": "139La", "quadrupole_coupling_size_MHz": 11.2, "highest_NQR_line_MHz": 2.34}, "Mg": {"Vzz_1e21_V_per_m2": -0.22, "asymmetry": 0.55, "isotope": "25Mg", "quadrupole_coupling_size_MHz": 1.05, "highest_NQR_line_MHz": 0.298}, "Zn1": {"Vzz_1e21_V_per_m2": -2.42, "asymmetry": 0.36, "isotope": "67Zn", "quadrupole_coupling_size_MHz": 7.13, "highest_NQR_line_MHz": 2.09}, "Zn2": {"Vzz_1e21_V_per_m2": -0.96, "asymmetry": 0.78, "isotope": "67Zn", "quadrupole_coupling_size_MHz": 2.83, "highest_NQR_line_MHz": 0.775}, "Zn3": {"Vzz_1e21_V_per_m2": -1.92, "asymmetry": 0.39, "isotope": "67Zn", "quadrupole_coupling_size_MHz": 5.65, "highest_NQR_line_MHz": 1.65}, "Zn4": {"Vzz_1e21_V_per_m2": 2.23, "asymmetry": 0.48, "isotope": "67Zn", "quadrupole_coupling_size_MHz": 6.58, "highest_NQR_line_MHz": 1.89}}}, "ground_state": {"method": "r²SCAN", "program": "dft", "energy_above_hull_meV_per_atom": 0, "magnetic_order": "none"}, "notes_on_the_results": {"notes": ["At La, a coarser mesh of k-points changes the gradient by 11%."]}, "run_times": {"this_property": ["r²SCAN single point with electric field gradients, 2 runs (28 atoms): 50 s (108 k-points) and 61 s (200 k-points) on 16 vCPUs (Intel Xeon)."]}}